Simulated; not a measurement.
{"title": "The residual resistivity of RuAl (CsCl type) with V on sites of Al, 2.8 for each 100 of all its sites, which is 6% of its Al sites", "composition, at.%": {"Ru": 50.0, "Al": 47.2, "V": 2.8}, "the perfect crystal": "RuAl (CsCl type), Pm-3m (221)", "series": ["The residual resistivity of RuAl (CsCl type) with V on sites of Al", "The residual resistivity of RuAl (CsCl type) with defects, about 3 for each 100 of all the crystal's sites", "The residual resistivity of aluminides with V on sites of Al, about 3 for each 100 of all the crystal's sites"], "method": "The Kubo–Greenwood formula, summed by our own script on the levels and velocities of plane-wave PAW DFT in VASP 6.6.1, in r²SCAN, PBEsol and LDA, all on structures that PBEsol relaxed at 400 eV on 2×2×2 k-points. Each method has one self-consistent run on each cell, on 8 other inequivalent k-points, at 400 eV, with a Gaussian smearing of 0.1 eV and the PBE PAW datasets Al, V_pv and Ru. These cells have no spin, since PBEsol, begun with parallel moments, had kept none over 0.15 μB by the end of its relaxation, though its iterations can lose weak ones. A periodic cell conducts perfectly by itself, so each one's conductivity, as a mean over directions, was summed with an added scattering rate η of 0.1 to 0.5 eV (a Lorentzian's half width), and fitted to 1/(ρ + aη) + cη. The result is the cells' mean ρ, and the extrapolation is our own. The atoms are at rest, so it leaves out phonons, as well as grain boundaries, surfaces, spin–orbit coupling and localisation beyond the cell.", "structures found by": "Three supercells of different shapes each had 106 Ru and 106 Al sites. In each, 6 random Al atoms were replaced by V. Each cell was shaken and relaxed on the learned potential PET-MAD, and PBEsol then relaxed its atoms and its cell. The disorder is frozen in, and wasn't annealed. We didn't calculate whether the crystal would hold so much, or would hold it in this form, so a real film may instead have other defects, clusters or a second phase.", "our tests": "We compared about 680 of our results with about 3 defects for each 100 sites, in PBEsol, with the dilute limit by another method and program, which they needn't match exactly. In hosts with ample carriers, about 530 defects with no spin gave a median of 0.99 times that limit, with four fifths between 0.78 and 1.22 times, and all between 0.3 and 2.5. Another 70 weak scatterers, whose limit is under 5 µΩ·cm, gave 0.8 to 2.3 times, and 34 that were run with spin 0.2 to 1.9. In semimetals and other hosts with few carriers, 46 gave 0.1 to 3.3 times. That leaves out the cases that we call unresolved and ten whose guests lay in another place, and no larger amount was compared. The functionals share these errors, so their spread is no bound on them.", "lab check": "This method narrowly passed its lab check on crystals. r²SCAN (or PBEsol, for three with moments) was off by a factor of 1.32 on average, where our limit for passing is 1.35, against the measured residual resistivities of 21 crystals with 2 to 26% of vacancies or solutes. It gave 0.6 to 1.3 times the measured value, but 3.5 times for one nitride whose perfect crystal is unstable. It put in the right order all ten pairs that differ only in amount, and whose measured values differ by over 20%. None had interstitials or exchanged atoms, and none was of NiAl, TiN, Ru, Mo, Rh or Ir.", "results": {"r²SCAN": {"the residual resistivity, in µΩ·cm": 11.7, "the same from each cell alone, µΩ·cm": [11.4, 11.3, 12.5], "the same from η of 0.2 to 0.6 eV, µΩ·cm": 12.8, "the same for the perfect crystal, which should give zero, µΩ·cm": 0.2, "states at the Fermi level, per eV and atom": 0.73, "the perfect crystal's states there": 0.78}, "PBEsol": {"the residual resistivity, in µΩ·cm": 11.9, "the same from each cell alone, µΩ·cm": [11.5, 11.5, 12.7], "the same from η of 0.2 to 0.6 eV, µΩ·cm": 12.9, "the same for the perfect crystal, which should give zero, µΩ·cm": 0.2, "states at the Fermi level, per eV and atom": 0.76, "the perfect crystal's states there": 0.81}, "LDA": {"the residual resistivity, in µΩ·cm": 12.0, "the same from each cell alone, µΩ·cm": [11.6, 11.6, 12.8], "the same from η of 0.2 to 0.6 eV, µΩ·cm": 13.1, "the same for the perfect crystal, which should give zero, µΩ·cm": 0.2, "states at the Fermi level, per eV and atom": 0.76, "the perfect crystal's states there": 0.81}}, "the methods' range, as % of their mean": 3, "the resistivity over the number of defects for each 100 of all the sites, µΩ·cm": {"r²SCAN": 4.1, "PBEsol": 4.2, "LDA": 4.2}, "the relaxed cells, in PBEsol": {"density, g/cm³": 8.14, "the perfect crystal's density, g/cm³": 8.06, "swelling over the perfect crystal with as many sites, % by volume (unsure by 0.5 points or more)": 0.0, "the largest principal strain of any cell against the perfect crystal, at equal volumes, % (unsure by up to 2 points)": 0.2, "rms move of the atoms from their sites, Å": 0.01, "shortest and typical distance from an atom of the first element to the nearest of the second, Å": {"V–V": [3.05, 4.68], "V–Al": [2.92, 2.96], "V–Ru": [2.51, 2.55], "Al–Al": [2.95, 2.97], "Al–Ru": [2.56, 2.57], "Ru–Ru": [2.92, 2.97]}}, "the first cell": {"vectors, Å": [[-0.002, -11.904, 5.957], [2.975, -5.953, -11.917], [14.884, 2.979, 2.98]], "atoms, Å": [["Al", 4.46, -10.42, -7.45], ["Al", 4.46, -16.36, -4.47], ["Al", 4.46, -13.39, -4.47], ["Al", 4.46, -13.4, -1.49], ["Al", 4.46, -10.41, -4.47], ["Al", 4.46, -10.42, -1.48], ["Al", 4.46, -10.42, 1.49], ["Al", 4.46, -10.41, 4.47], ["Al", 4.46, -7.44, -4.47], ["Al", 4.46, -7.44, -1.48], ["Al", 4.46, -7.43, 1.48], ["Al", 4.46, -7.44, 4.46], ["Al", 4.46, -4.46, -7.45], ["Al", 4.46, -4.46, -4.47], ["Al", 4.46, -4.45, -1.48], ["Al", 4.47, -4.47, 1.49], ["Al", 7.44, -10.42, -7.45], ["Al", 4.46, -13.4, 1.48], ["Al", 4.47, -1.48, -1.48], ["Al", 4.46, -1.5, 1.49], ["Al", 7.44, -16.36, -4.47], ["Al", 7.43, -13.39, -4.47], ["Al", 7.44, -13.39, -1.48], ["Al", 7.44, -10.42, -1.48], ["Al", 7.44, -10.42, 1.48], ["Al", 7.44, -7.44, -7.45], ["Al", 7.44, -7.44, -1.48], ["Al", 7.44, -7.44, 1.48], ["Al", 7.45, -7.44, 4.46], ["Al", 10.42, -13.39, -4.47], ["Al", 7.44, -4.46, -7.45], ["Al", 7.44, -4.45, -4.46], ["Al", 7.44, -4.46, -1.49], ["Al", 7.44, -4.46, 1.49], ["Al", 7.44, -4.46, 4.46], ["Al", 7.43, -13.39, 1.49], ["Al", 7.44, -1.49, -1.48], ["Al", 7.44, -1.49, 1.5], ["Al", 10.41, -7.43, -7.45], ["Al", 7.44, -10.41, 7.45], ["Al", 10.42, -13.4, -1.48], ["Al", 10.43, -10.42, -4.47], ["Al", 10.42, -10.42, -1.48], ["Al", 10.42, -10.42, 1.48], ["Al", 10.42, -10.42, 4.47], ["Al", 10.42, -7.44, -4.47], ["Al", 10.42, -7.43, -1.49], ["Al", 10.42, -7.43, 1.48], ["Al", 10.42, -7.44, 4.47], ["Al", 13.4, -13.38, -4.47], ["Al", 10.42, -4.46, -4.47], ["Al", 10.42, -4.45, -1.49], ["Al", 10.42, -4.46, 1.49], ["Al", 10.41, -4.46, 4.47], ["Al", 10.43, -1.49, -4.47], ["Al", 10.42, -1.49, -1.49], ["Al", 10.43, -1.5, 1.49], ["Al", 13.39, -7.44, -7.45], ["Al", 10.42, 1.49, 1.49], ["Al", 13.4, -13.39, -1.49], ["Al", 13.39, -10.41, -4.47], ["Al", 13.39, -10.42, -1.49], ["Al", 13.39, -10.41, 1.48], ["Al", 13.39, -10.41, 4.47], ["Al", 13.4, -7.45, -4.46], ["Al", 13.39, -7.44, -1.49], ["Al", 13.39, -7.44, 1.49], ["Al", 13.39, -7.44, 4.47], ["Al", 13.39, -7.44, 7.45], ["Al", 13.4, -4.46, -7.45], ["Al", 13.39, -4.47, -4.47], ["Al", 13.4, -4.46, -1.49], ["Al", 13.39, -4.47, 1.5], ["Al", 13.39, -4.46, 4.47], ["Al", 16.37, -10.41, -4.47], ["Al", 13.4, -1.48, -4.46], ["Al", 13.39, -1.48, -1.49], ["Al", 13.39, -1.48, 1.49], ["Al", 13.39, -1.49, 4.46], ["Al", 13.39, 1.5, 1.5], ["Al", 16.37, -4.46, -7.45], ["Al", 16.36, -13.38, -1.49], ["Al", 16.37, -10.41, -1.49], ["Al", 16.37, -10.41, 1.49], ["Al", 1.49, -13.39, 1.49], ["Al", 16.37, -7.44, -4.47], ["Al", 16.37, -7.44, -1.48], ["Al", 1.49, -10.42, -1.49], ["Al", 1.49, -10.42, 1.49], ["Al", 1.49, -10.42, 4.47], ["Al", 16.37, -4.46, -4.47], ["Al", 16.37, -4.46, -1.49], ["Al", 1.49, -7.44, -1.49], ["Al", 1.49, -7.44, 1.49], ["Al", 4.46, -13.4, -7.46], ["Al", 16.37, -1.49, -4.47], ["Al", 1.49, -4.46, -1.48], ["Al", 1.48, -4.47, 1.49], ["Al", 1.49, -1.48, -1.48], ["Al", 4.46, -7.44, -10.43], ["V", 4.46, -7.44, -7.48], ["V", 7.46, -10.47, -4.45], ["V", 7.44, -10.42, 4.45], ["V", 7.43, -7.42, -4.45], ["V", 10.44, -4.45, -7.46], ["V", 1.47, -4.45, -4.45], ["Ru", 17.86, -8.92, -5.96], ["Ru", 2.97, -5.95, -11.91], ["Ru", 2.97, -14.88, -5.96], ["Ru", 2.97, -14.89, -2.98], ["Ru", 2.98, -11.9, -5.96], ["Ru", 2.98, -11.9, -2.98], ["Ru", 2.97, -11.91, 0.0], ["Ru", 2.98, -11.91, 2.98], ["Ru", 2.98, -8.92, -8.93], ["Ru", 3.0, -8.91, -5.97], ["Ru", 2.99, -8.92, -2.98], ["Ru", 2.97, -8.93, 0.0], ["Ru", 2.98, -8.93, 2.98], ["Ru", 2.99, -5.97, -8.92], ["Ru", 2.98, -5.95, -5.96], ["Ru", 2.97, -5.94, -2.99], ["Ru", 2.97, -5.95, -0.01], ["Ru", 2.97, -5.94, 2.98], ["Ru", 2.96, -3.0, -5.95], ["Ru", 2.97, -2.98, -2.99], ["Ru", 2.98, -2.98, 0.0], ["Ru", 2.99, 0.0, 0.01], ["Ru", 5.95, -14.87, -5.96], ["Ru", 5.96, -14.88, -2.98], ["Ru", 5.96, -11.88, -5.95], ["Ru", 5.96, -11.89, -2.99], ["Ru", 5.95, -11.9, 0.0], ["Ru", 5.96, -11.89, 2.99], ["Ru", 5.94, -8.92, -8.91], ["Ru", 5.97, -8.92, -5.94], ["Ru", 5.98, -8.92, -3.02], ["Ru", 5.95, -8.93, -0.01], ["Ru", 5.96, -8.94, 2.99], ["Ru", 5.96, -8.93, 5.95], ["Ru", 5.95, -5.96, -8.92], ["Ru", 5.95, -5.97, -5.96], ["Ru", 5.95, -5.96, -2.99], ["Ru", 5.95, -5.95, -0.01], ["Ru", 5.95, -5.96, 2.99], ["Ru", 5.95, -2.99, -5.96], ["Ru", 5.94, -2.97, -2.98], ["Ru", 5.95, -2.97, 0.01], ["Ru", 5.95, -2.97, 2.99], ["Ru", 5.96, 0.01, 0.0], ["Ru", 8.94, -14.88, -2.98], ["Ru", 8.92, -11.9, -5.95], ["Ru", 8.92, -11.9, -2.99], ["Ru", 8.93, -11.91, 0.0], ["Ru", 8.92, -11.89, 2.99], ["Ru", 8.89, -8.92, -5.93], ["Ru", 8.9, -8.93, -3.0], ["Ru", 8.93, -8.93, -0.01], ["Ru", 8.92, -8.94, 2.98], ["Ru", 8.92, -8.93, 5.95], ["Ru", 8.93, -5.94, -8.93], ["Ru", 8.92, -5.95, -5.96], ["Ru", 8.92, -5.96, -2.99], ["Ru", 8.93, -5.95, -0.01], ["Ru", 8.93, -5.96, 2.98], ["Ru", 8.94, -2.99, -5.97], ["Ru", 8.93, -2.97, -2.98], ["Ru", 8.93, -2.97, 0.0], ["Ru", 8.93, -2.97, 2.98], ["Ru", 8.92, 0.01, 0.0], ["Ru", 11.9, -14.89, -2.97], ["Ru", 11.9, -11.91, -5.96], ["Ru", 11.9, -11.91, -2.98], ["Ru", 11.91, -11.91, 0.0], ["Ru", 11.9, -11.9, 2.98], ["Ru", 11.89, -8.92, -5.96], ["Ru", 11.89, -8.93, -2.98], ["Ru", 11.9, -8.92, -0.01], ["Ru", 11.9, -8.92, 2.98], ["Ru", 11.9, -8.92, 5.96], ["Ru", 11.9, -5.94, -8.93], ["Ru", 11.89, -5.94, -5.97], ["Ru", 11.9, -5.95, -2.99], ["Ru", 11.91, -5.95, 0.0], ["Ru", 11.9, -5.95, 2.98], ["Ru", 11.91, -5.95, 5.95], ["Ru", 11.9, -2.99, -5.97], ["Ru", 11.92, -2.98, -2.99], ["Ru", 11.92, -2.98, 0.0], ["Ru", 11.91, -2.98, 2.98], ["Ru", 11.91, 0.0, 0.0], ["Ru", 11.9, 0.0, 2.98], ["Ru", 14.87, -14.87, -2.98], ["Ru", 14.88, -11.9, -2.98], ["Ru", 14.88, -11.9, 0.01], ["Ru", 14.89, -11.91, 2.99], ["Ru", 14.88, -8.93, -5.96], ["Ru", 14.88, -8.93, -2.98], ["Ru", 14.88, -8.93, 0.0], ["Ru", 14.88, -8.93, 2.98], ["Ru", 14.88, -8.93, 5.96], ["Ru", 14.88, -5.96, -5.96], ["Ru", 14.89, -5.95, -2.98], ["Ru", 14.88, -5.94, 0.0], ["Ru", 14.88, -5.95, 2.98], ["Ru", 14.88, -5.95, 5.95], ["Ru", 14.88, -2.97, -5.95], ["Ru", 14.9, -2.96, -2.96], ["Ru", 14.89, -2.96, -0.01], ["Ru", 14.88, -2.98, 2.97], ["Ru", 14.89, -0.01, -0.01], ["Ru", 14.88, 0.0, 2.98]]}, "run_times": ["relaxations with the learned potential PET-MAD, and not DFT, 4 runs (212 atoms): 19 to 30 s each on 4 vCPUs (AMD EPYC).", "PBEsol test for moments, in VASP, 3 runs (212 atoms): 2,497 to 3,573 s each on 32 vCPUs (AMD EPYC).", "PBEsol relaxation, in VASP, 4 runs (212 atoms): 563 to 2,967 s each on 32 vCPUs (AMD EPYC).", "r²SCAN single point with optical matrix elements, in VASP, 6 runs (212 atoms): 1,900 to 4,041 s each on 32 vCPUs (AMD EPYC).", "PBEsol single point with optical matrix elements, in VASP, 6 runs (212 atoms): 965 to 2,438 s each on 32 vCPUs (AMD EPYC, Intel Xeon).", "LDA single point with optical matrix elements, in VASP, 6 runs (212 atoms): 1,950 to 2,667 s each on 32 vCPUs (AMD EPYC, Intel Xeon)."]}